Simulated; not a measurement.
{"formula": "RbMnPaO5", "space_group": "Cc", "property": "magnetic ground state among collinear orders", "method": {"name": "r²SCAN+U (U = 1.7 eV on Mn)", "program": "dft", "known_error": "On oxides and halides with a U in our tests, it told rightly whether a magnet has a net moment or is an antiferromagnet in 158 of 184, missed measured ordered moments by 0.3 μB on average, and gave an order to 10 of 11 that really have none."}, "notes": ["The moments are spins alone, and a site's is that within a sphere whose radius is about 0.4 of its atom's shortest bond.", "The values with spin–orbit coupling rest on a further run, with no atom moved and the spins started along c. All the others leave it out.", "Few compounds of Pa have been made, so a missing competing phase is likelier than usual.", "In our tests on oxides, the gap in r²SCAN with a U missed measured ones by 0.5 eV on average, and was about as often too wide as too narrow.", "With a U, an order of the d orbitals can distort a crystal far more than it really does."], "caution": "Some of these results are doubtful; see the notes after them.", "values": {"magnetic_order": "ferromagnetic", "kind_of_order_is_decided_in_this_method": true, "net_moment_μB_per_formula_unit": 3.0, "magnetisation_T": 0.26, "site_moments_μB": {"Mn": 2.41, "Pa": 0.05}, "with_spin_orbit": {"sizes_of_spin_moments_μB": {"Mn": 2.42}, "net_spin_moment_μB_per_formula_unit": 3.0}, "without_it_on_the_same_k_points": {"sizes_of_spin_moments_μB": {"Mn": 2.41}, "net_spin_moment_μB_per_formula_unit": 3.0}, "list_of_orders": [{"order": "parallel spins", "energy_meV_per_magnetic_atom": 0}, {"order": "spins opposed in none of the Mn–Mn pairs at 4.22 Å, half at 5.53 Å and half at 6.34 Å", "energy_meV_per_magnetic_atom": 1.9}, {"order": "spins opposed in none of the Mn–Mn pairs at 4.22 Å, all at 5.53 Å and all at 6.34 Å", "energy_meV_per_magnetic_atom": 3.5}, {"order": "spins opposed in half of the Mn–Mn pairs at 4.22 Å, half at 5.53 Å and all at 6.34 Å", "energy_meV_per_magnetic_atom": 4.8}, {"order": "spins opposed in all of the Mn–Mn pairs at 4.22 Å, none at 5.53 Å and all at 6.34 Å", "energy_meV_per_magnetic_atom": 6.1}]}, "structure": {"cell": {"a": 7.616, "b": 10.145, "c": 7.977, "beta": 117.64}, "sites": [["Rb", "4a", 0, 0.1658, 0], ["Mn", "4a", 0.0082, 0.189, 0.4979], ["Pa", "4a", 0.0055, 0.4977, 0.7409], ["O", "4a", 0.013, 0.4311, 0.9949], ["O", "4a", 0.0795, 0.2985, 0.3693], ["O", "4a", 0.2037, 0.069, 0.6199], ["O", "4a", 0.3169, 0.4202, 0.8582], ["O", "4a", 0.4155, 0.1958, 0.1133]], "relaxed_in": "r²SCAN+U (U = 1.7 eV on Mn)", "starting_structure": "a calculated one from the Alexandria database"}, "ground_state": {"method": "r²SCAN+U", "program": "dft", "energy_above_hull_meV_per_atom": 203}, "notes_on_the_results": {"notes": ["By their coarse meshes of k-points, the list's energies can be several meV off.", "The crystal's relaxation began in space group C2/c with 16 atoms in the primitive cell, and didn't keep that symmetry.", "This is the lowest state found from ten collinear starts. The list's distances and energies, per Mn, are from rougher runs with fewer k-points, on the structure relaxed from parallel spins. With the two compared states relaxed and with the full k-points, the best other state lies 1.9 meV per Mn higher. The list leaves out further states, from +5.4 up.", "The electrons with a U may settle in several states, and this is the lowest that a search found in this cell. The orbitals with a U have less symmetry than the starting structure, and the atoms were free to follow."]}}